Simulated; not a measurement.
{"material": "amorphous Si₄₃Y₂₆Al₂₄B₇ oxide", "nominal_atomic_percent": {"Al": 8.84, "B": 2.58, "O": 63.17, "Si": 15.84, "Y": 9.58}, "how_its_cells_were_made": "The learned potential PET-MAD-S 1.6 cooled 6 melts of about 101 atoms (starting temperature 4200 to 4500 K) at 110 to 120 K/ps, with its pressure corrected to DFT's, to 45% of their starting temperature, and then to 300 K in a few ps. VASP, in r²SCAN+rVV10 without spin, then relaxed each glass's atoms and volume at 0 K. Springs kept the hot anions from pairing. So fast a quench leaves more disorder than a real glass has, and the composition may really crystallise or unmix.", "cell": "Number 4 of 6. One cell's values scatter about the glass's.", "atoms_in_the_cell": {"Al": 9, "B": 3, "O": 65, "Si": 16, "Y": 10}, "structure": {"method": "A learned potential's quench, last relaxed in r²SCAN+rVV10 by our DFT code.", "cubic_cell_side_angstrom": 10.906, "positions_angstrom": {"Al": [[3.19, 7.41, 7.79], [7.85, 4.18, 0.37], [7.31, 0.38, 9.19], [3.74, 4.51, 7.56], [2.0, 7.98, 1.84], [8.29, 1.65, 6.61], [0.37, 0.79, 5.34], [8.09, 7.98, 3.19], [2.22, 3.24, 9.9]], "B": [[10.08, 5.89, 10.82], [6.25, 7.67, 8.35], [5.28, 7.32, 3.22]], "O": [[7.24, 8.07, 7.49], [7.04, 0.71, 5.74], [2.15, 0.18, 5.44], [9.12, 0.22, 1.71], [3.61, 6.14, 6.59], [2.28, 9.0, 3.28], [3.55, 3.81, 4.03], [9.54, 1.13, 5.54], [4.93, 6.34, 0.46], [0.02, 10.64, 3.84], [8.93, 5.34, 10.36], [7.38, 4.61, 2.05], [8.94, 6.71, 5.67], [2.41, 4.27, 0.38], [9.32, 6.81, 3.05], [4.9, 8.19, 2.25], [7.56, 3.25, 6.74], [0.74, 1.94, 6.88], [4.01, 0.44, 0.63], [6.04, 1.21, 10.2], [1.44, 10.74, 1.49], [2.35, 10.74, 8.11], [8.08, 2.34, 3.22], [1.77, 7.22, 8.8], [10.29, 0.76, 10.58], [5.46, 9.53, 5.62], [10.5, 7.17, 10.45], [2.09, 1.51, 10.39], [2.09, 4.1, 6.65], [6.39, 10.82, 1.56], [4.43, 6.45, 3.84], [6.49, 4.08, 4.38], [8.54, 2.6, 0.35], [4.25, 5.46, 8.98], [3.48, 3.01, 8.67], [10.24, 4.32, 7.03], [6.34, 4.36, 10.39], [2.65, 8.59, 6.58], [9.16, 4.52, 4.2], [2.46, 2.05, 2.13], [4.48, 0.96, 6.58], [10.11, 7.33, 7.9], [10.74, 2.27, 1.83], [0.26, 10.1, 6.66], [8.45, 9.16, 4.42], [8.65, 0.92, 8.19], [1.17, 4.22, 2.8], [5.37, 2.44, 1.67], [0.41, 6.16, 4.72], [2.18, 6.29, 2.11], [4.92, 7.95, 8.08], [0.3, 8.65, 1.91], [10.88, 5.21, 0.78], [0.78, 3.42, 8.97], [7.83, 10.01, 10.3], [1.02, 2.19, 4.34], [7.88, 8.62, 1.53], [4.85, 3.64, 6.46], [6.59, 5.58, 6.59], [3.01, 8.29, 0.44], [5.6, 8.88, 10.83], [6.59, 6.7, 9.29], [0.11, 9.35, 9.36], [6.54, 7.34, 3.73], [6.08, 10.74, 8.04]], "Si": [[2.49, 0.94, 0.96], [1.06, 2.61, 2.81], [5.51, 1.11, 0.86], [5.5, 5.65, 9.96], [1.96, 10.03, 6.67], [9.61, 1.55, 0.92], [4.53, 7.93, 0.7], [6.89, 9.55, 0.65], [1.44, 5.03, 1.42], [6.35, 4.08, 6.05], [7.9, 3.88, 3.44], [0.28, 7.76, 9.03], [0.66, 3.53, 7.34], [9.76, 6.04, 4.4], [0.99, 9.87, 2.85], [5.75, 10.86, 6.41]], "Y": [[4.12, 0.91, 8.81], [9.18, 8.75, 6.42], [8.65, 5.62, 7.61], [4.96, 4.31, 2.55], [0.27, 0.62, 8.68], [2.41, 5.62, 4.65], [5.51, 7.42, 5.84], [8.46, 0.35, 3.79], [9.9, 9.5, 0.36], [3.07, 2.26, 5.5]]}}, "density": {"method": "The volume that VASP's r²SCAN+rVV10 gave after the learned potential's quench.", "known_error": "It was 4% from the measured density (root mean square) in 45 oxide glasses and dense films.", "g_per_cm3": 3.4}, "thermal_conductivity": {"method": "Calculated by the harmonic theory of Allen and Feldman, in r²SCAN+rVV10 without spin, by our plane-wave PAW DFT code. That relaxed the cell's atoms again at its volume, to 0.003 eV/Å, and found its force constants by perturbation theory, at 500 eV and Γ. They were interpolated to 4×4×4 wavevectors, with the long-ranged forces of the Born charges. A mode's diffusivity sums its couplings to the others by the heat flux, and we gave that sum's delta function a Gaussian's standard deviation of 1.4 meV, which is four spacings of the lower half of the modes. The modes have Bose–Einstein statistics, and the structure is frozen at every temperature. Anharmonicity, the long free paths of sound waves, any electrons' heat and a film's interfaces are left out.", "known_error": "It usually reads low, and it failed its check on films. For about 55 bulk oxide glasses at room temperature, it gave a median 0.8 of the measured value, and 0.65 to 1.1 for eight in ten. About a quarter of those were measured as diffusivities, which we multiplied by our own heat capacities. For 19 oxide and nitride films the median was 0.8 too, but that range was 0.5 to 1.6, and it predicted the changes between one laboratory's films no better than assuming none. In–Zn and In–Ga–Zn oxides read 0.45 to 0.75, and no oxide of Hf or Zr could be checked. Other temperatures are nearly unchecked, and the cold values can be much lower still, as Si₃N₄'s was at 100 K.", "at_300_k_w_per_m_k": 0.816, "along_x_y_and_z_at_300_k_w_per_m_k": [0.815, 0.841, 0.794], "by_temperature_w_per_m_k": {"100 K": 0.414, "150 K": 0.572, "200 K": 0.681, "250 K": 0.759, "300 K": 0.816, "400 K": 0.893, "500 K": 0.939, "600 K": 0.968}}, "dielectric_response": {"method": "Perturbation theory in r²SCAN+rVV10 by our DFT code, on a shifted 2×2×2 mesh, with the ions' part from the harmonic modes at Γ. One soft mode can dominate that part in a cell.", "known_error": "These weren't themselves checked against measurements. In 356 oxide cells both constants were a median 2% above those of a method in VASP, whose static constant erred by about 25% against measured oxides. That one was 1.6 to 1.8 times too high for five of nine films with much La or Zr, and only 0.4 to 0.6 of the four highest measured constants, those of Nb₂O₅, SrTa₂O₆, LaLuO₃ and a bismuth borate.", "electronic_dielectric_constant": 2.83, "static_dielectric_constant": 8.85, "mean_born_charges_e": {"Al": 2.77, "B": 2.22, "O": -1.84, "Si": 3.21, "Y": 3.67}}, "run_times": ["r²SCAN+rVV10 relaxation, perturbation theory with a field and Allen–Feldman sums in our DFT code (103 atoms): 507 s on 16 vCPUs (AMD EPYC)."]}